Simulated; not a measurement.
{"formula": "TaNb2Al2", "space_group": "P4/mbm", "property": "plasma frequency and Fermi velocity", "method": {"name": "r²SCAN", "program": "The DFT code and BoltzTraP2 26.3.1", "known_error": "In our tests on 28 metals, its plasma frequencies missed the measured ones by 13% in the median and were mostly too high, most of all in the magnets Fe and FeSn, at 1.7 and 2.6 times the measured."}, "notes": ["BoltzTraP2 interpolated the bands from 130 irreducible k-points. The sums over the Fermi surface are at 300 K, without spin–orbit coupling. The plasma frequency is Drude's, unscreened. All electrons are taken to have one mean free path λ, which isn't calculated. Correlations that make electrons heavier are left out."], "structure": {"cell": {"a": 6.98, "c": 3.483}, "sites": [["Ta", "2a", 0, 0, 0], ["Nb", "4h", 0.1748, 0.6748, 0.5], ["Al", "4g", 0.3744, 0.8744, 0]], "relaxed_in": "r²SCAN", "starting_structure": "a calculated one from the Open Quantum Materials Database"}, "values": {"plasma_frequency_eV": 3.55, "rms_fermi_velocity_1e5_m_per_s": 4.95, "resistivity_times_mean_free_path_1e-16_ohm_m2": 20.2, "lowest_plasma_frequency_eV": 2.57, "highest_plasma_frequency_eV": 4.95, "resistivity_times_mean_free_path_along_best_axis_1e-16_ohm_m2": 10.5, "resistivity_times_mean_free_path_along_worst_axis_1e-16_ohm_m2": 37.6}, "ground_state": {"method": "r²SCAN", "program": "dft", "energy_above_hull_meV_per_atom": 11, "magnetic_order": "none"}, "notes_on_the_results": {"notes": ["The plasma frequency is 2.57 eV in the ab plane and 4.95 along c, with a root mean square of 3.55. On their own k-mesh, these sums have 0.33 states per eV and atom at the Fermi level.", "The resistivity times λ is 37.6 × 10⁻¹⁶ Ω m² in the ab plane and 10.5 along c, with a harmonic mean of 20.2."]}, "run_times": {"this_property": ["r²SCAN single point with band energies (10 atoms, 252 k-points, bands at 60 k-points): 14 s on 4 vCPUs (AMD EPYC).", "r²SCAN single point with band energies, 2 runs (10 atoms, 252 k-points): 5 s (bands at 130 k-points) and 13 s (bands at 320 k-points) on 16 vCPUs (AMD EPYC).", "BoltzTraP2, band interpolation and Boltzmann transport, 2 runs (10 atoms, 9 bands): 2 s (130 irreducible k-points) and 3 s (60 irreducible k-points) on 4 vCPUs (AMD EPYC).", "Together these used 6.1 vCPU-minutes."]}}